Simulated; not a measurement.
{"property": "core-level binding energies and their shifts (XPS)", "surface": "Si(100)-(2×1), with one H on each dimer atom", "species": "What this step leaves on the surface.", "step": "Ligand exchange on a hydrogen-ended face, on Si(100)-(2×1), with one H on each dimer atom: VOCl₃ binds at Si–H and loses Cl as HCl", "equation": "Si–H* + VOCl₃ → Si–VOCl₂* + HCl", "notation": "A star marks what is bound to the surface.", "molecules": ["VOCl₃, trichlorooxovanadium", "HCl, hydrogen chloride"], "structure_from": "r²SCAN+rVV10 in our DFT code relaxed it, after a search with a learned potential. In that functional the step's energy is +0.64 eV, where a negative one is downhill. That doesn't show that the step occurs, and the product may have lower forms.", "series": ["Core levels after a step on several surfaces: VOCl₃ binds at X–H and loses Cl as HCl, changing the surface", "Core levels after a step on Si(100)-(2×1), with one H on each dimer atom: MOCl₃ binds at Si–H and loses Cl as HCl, changing the central atom M", "Core levels after a step on Si(100)-(2×1), with one H on each dimer atom: VOL₃ binds at Si–H and loses L as HL, changing the ligand L", "Core levels after a step on Si(100)-(2×1), with one H on each dimer atom: a precursor of V binds at Si–H and loses Cl as HCl, changing the rest of the precursor"], "slab": "The slab was cut from the bulk crystal, with 7 atomic layers and an H-capped back. The lowest 2 layers and their H are held. Here its cell has 56 Si, 23 H, V, O and 2 Cl in all, on 1.18 nm², which makes 0.85 of the added species per nm². This is the flat monohydride, whereas a wafer that was last cleaned in HF is rougher and richer in H.", "definition": "A binding energy is the energy that takes one electron out of that atom's core shell, with the other electrons relaxed and the nuclei held, as in the main line of an X-ray photoelectron spectrum (XPS). It counts from the clean face's vacuum level, with the substrate's own lines held where they are on the clean face, as spectra are aligned in practice. A measured spectrum counts from the sample's Fermi level, and so lies several eV lower, so it's the distances between the lines here, the substrate's included, that compare with one. A shift is this line less the other, so that a positive one is a higher binding energy. Its initial-state part is the change in the depth of the shell's Kohn–Sham level without a hole, and its final-state part is the rest, which is negative where the hole is better screened. Satellites, multiplets and vibrations are left out.", "method": "Plane-wave PAW DFT in VASP 6.6.1, in r²SCAN, HSE06 and PBEsol, all on that one structure, with a cutoff of 450 eV, real-space projectors, Gaussian smearing of 0.05 eV, a shifted 2×2 mesh, and the Coulomb kernel cut off across the vacuum. The PAW files are Si_GW, H, V_sv, O and Cl_GW. Each energy is the difference of two self-consistent total energies, with and without the hole (ΔSCF). The hole is spherical and has no spin, and the rest of the core is frozen. The runs have no spin. The electron leaves the slab. Our own classical correction turns the thin slab, with a hole in every cell, into a thick solid with one hole. It treats the hole as a charge in a layered dielectric (after Komsa and Pasquarello, Phys. Rev. Lett. 110, 095505, 2013), whose permittivity is the slab's own answer to a field in r²SCAN. With a hole the bands' fillings are held, with few or no empty bands, so VASP's warnings of too few bands and of their order are expected. The energy is minimised until a step gains under 3 meV, or for at most 16 steps (twice, if those still gain over 30), in PBEsol from the ground state's orbitals, and then in each other functional from the last one's. That aims at the state which grows out of the ground state, though where the hole pulls an empty level down, electrons can drift into it. HSE06 took one point of that mesh, plus r²SCAN's change from there to the whole mesh. Charges are Bader's, from critic2, and count the hole's own. They're only a rough guide to a shift, since a hole makes its atom's basin swell, and the border between two atoms of one element moves easily. So a species' gain of Bader electrons overstates what the hole draws from the slab, most of all where its atom is bonded to the surface. A bond here is a distance within about 0.4 Å of the sum of two covalent radii.", "scale": "The calculation gives only differences, so each functional is made to match one measured line of each element, which no shift depends on: V 2p3/2 at 512.1 eV from the Fermi level in vanadium (as given by the X-Ray Data Booklet), with HSE06 made to match r²SCAN on VOCl3 gas instead; Cl 2p3/2 at 207.39 eV in HCl gas (as given by Beach, 1985); O 1s at 539.9 eV in H2O gas (as given by Ozaki et al., 2016); Si 2p3/2 at 107.1 eV in SiH4 gas (our estimate from the 107.3 eV that Ozaki et al., 2016 give for Si 2p, which we take for the doublet's centre). ", "known_errors": "Our lab check was on bare and ended faces of Si, Ge, diamond and SiC, small organic molecules on Si and Ge, and bare III–V faces. r²SCAN missed 31 measured shifts between two lines of one element in one sample by 0.12 eV on average, or 25% of their mean size (HSE06 by 0.12 eV and PBEsol by 0.14 eV), and by 0.6 at most, and had the right sign in 24 of the 25 of 0.2 eV or more. It missed 6 distances between lines of unlike elements by 0.17 eV on average, or 0.06% (HSE06 by 0.16 eV and PBEsol by 0.24 eV), and by 0.3 at most. In a change of those from one species or surface to another it missed by 0.23 eV, or 25% of the changes' mean size. That met our own marks. It had no case like this one, with such a species on this sort of substrate, so these values' errors may be larger. A transition metal's own line in a compound is less sure: r²SCAN missed 6 measured shifts of Ti, Cr, Fe and Co between gases by 0.45 eV on average, or 18% (HSE06 by 0.30 eV). The scale of V is set in a metallic crystal, and carries over to other materials less well. On such scales r²SCAN's binding energies of gases were off from measurements by -0.1 to +0.1 eV for Sn, -1.2 to -0.3 eV for Ti, -1.1 to -0.3 eV for Cr, +0.3 to +0.4 eV for Fe and +0.2 to +0.9 eV for Co (at most 0.3%), and no other element was tested. A distance between such a line and another element's has that error too, and shifts between like compounds should be surer. On the molecules by which we chose the PAW files, r²SCAN's shifts differed on average from those of all-electron PySCF, whose whole core relaxes, by 0.21 eV for V (5%; 2 molecules; 0.01 eV in the final-state part alone), 0.09 eV for Cl (3%; 7 molecules; 0.03 eV in the final-state part alone), 0.03 eV for O (2%; 8 molecules; 0.05 eV in the final-state part alone) and 0.18 eV for Si (7%; 6 molecules; 0.11 eV in the final-state part alone). In tests on a few insulators and semiconductors, a line moved by 0.03 eV on average and 0.16 at most with the holes twice as far apart, at the same coverage (21 holes, in PBEsol); by 0.03 eV on average and 0.10 at most with a thicker slab (9 holes, in PBEsol); by 0.01 eV on average and 0.08 at most with a finer k-mesh (15 holes, in PBEsol); by 0.03 eV on average and 0.13 at most with a cutoff of 600 eV and exact projectors (9 holes, in r²SCAN). No shift of a surface species from a free molecule was checked against measurements, and such a one also has the error of the face's vacuum level. The lines are for this coverage, and include the field of the species in the other cells. In three PBEsol tests outside metals, a quarter of the coverage moved a line by 0.14 to 0.37 eV, or 14 to 27% of the species' change to the vacuum level. A line also depends on its structure: bonds 0.02 Å shorter moved one molecule's Hf 4f by 0.22 eV.", "substrate": {"about": "Its own lines are of a hole on one atom near the clean slab's middle, which is only 4 Å under its outermost atoms, moved by their initial-state shifts to the mean of that element's atoms there.", "binding_energy_eV": {"Si 2p3/2": {"r²SCAN": 103.85, "HSE06": 103.91, "PBEsol": 103.99}}, "standard_deviation_of_those_atoms'_levels_in_r²SCAN_eV": {"Si": 0.17}, "electronic_permittivity_in_the_slab's_middle_in_r²SCAN": 12.2, "change_of_the_vacuum_level_from_the_clean_face's_in_r²SCAN_eV": 0.27}, "lines": [{"line": "V 2p3/2", "atom": "V1", "which_is": "V in Cl2OV, bonded to O and 2 Cl, and to Si of the surface", "atoms_like_it_with_itself": 1, "bond_lengths_ang": {"O": [1.57], "Cl": [2.15, 2.15], "surface Si": [2.48]}, "height_over_the_clean_face's_outermost_heavy_atom_ang": 2.1, "doubt": "Its energy was slow to settle, probably as electrons drifted into a level that the hole pulls down. So every functional's value may include some or all of that transfer, and a measured line may be split, or lie higher. ", "binding_energy_eV": {"r²SCAN": 519.76, "HSE06": 519.73, "PBEsol": 519.43}, "shifts": [{"from": "free VOCl3's V bonded to O and 3 Cl", "eV": {"r²SCAN": -4.67, "HSE06": -4.7, "PBEsol": -4.49}, "initial-state_part_in_r²SCAN_eV": -1.47, "final-state_part_in_r²SCAN_eV": -3.2}], "in_r²SCAN": {"bader_charge_without_and_with_the_hole_e": [1.66, 1.32], "species'_gain_of_bader_electrons_with_the_hole": 0.88, "correction_for_the_hole's_images_already_included_eV": 2.34}}, {"line": "Cl 2p3/2", "atom": "Cl2", "which_is": "Cl in Cl2OV, bonded to V", "atoms_like_it_with_itself": 2, "bond_lengths_ang": {"V": [2.15]}, "height_over_the_clean_face's_outermost_heavy_atom_ang": 2.7, "doubt": "Its energy was slow to settle, probably as electrons drifted into a level that the hole pulls down. So every functional's value may include some or all of that transfer, and a measured line may be split, or lie higher. ", "binding_energy_eV": {"r²SCAN": 203.64, "HSE06": 203.72, "PBEsol": 203.59}, "shifts": [{"from": "free VOCl3's Cl bonded to V", "eV": {"r²SCAN": -2.59, "HSE06": -2.54, "PBEsol": -2.65}, "initial-state_part_in_r²SCAN_eV": -0.64, "final-state_part_in_r²SCAN_eV": -1.95}], "in_r²SCAN": {"bader_charge_without_and_with_the_hole_e": [-0.52, 0.08], "species'_gain_of_bader_electrons_with_the_hole": 0.43, "correction_for_the_hole's_images_already_included_eV": 2.69}}, {"line": "O 1s", "atom": "O3", "which_is": "O in Cl2OV, bonded to V", "atoms_like_it_with_itself": 1, "bond_lengths_ang": {"V": [1.57]}, "height_over_the_clean_face's_outermost_heavy_atom_ang": 1.5, "doubt": "Its energy was slow to settle, probably as electrons drifted into a level that the hole pulls down. So every functional's value may include some or all of that transfer, and a measured line may be split, or lie higher. ", "binding_energy_eV": {"r²SCAN": 535.31, "HSE06": 535.39, "PBEsol": 535.39}, "shifts": [{"from": "free VOCl3's O bonded to V", "eV": {"r²SCAN": -3.15, "HSE06": -3.2, "PBEsol": -3.13}, "initial-state_part_in_r²SCAN_eV": -0.82, "final-state_part_in_r²SCAN_eV": -2.33}], "in_r²SCAN": {"bader_charge_without_and_with_the_hole_e": [-0.75, -0.53], "species'_gain_of_bader_electrons_with_the_hole": 0.59, "correction_for_the_hole's_images_already_included_eV": 2.53}}, {"line": "Si 2p3/2", "atom": "Si4", "which_is": "surface Si bonded to 3 Si, and to V of the species", "atoms_like_it_with_itself": 1, "bond_lengths_ang": {"Si": [2.35, 2.37, 2.41], "species V": [2.48]}, "height_over_the_clean_face's_outermost_heavy_atom_ang": -0.1, "binding_energy_eV": {"r²SCAN": 103.87, "HSE06": 104.06, "PBEsol": 103.99}, "shifts": [{"from": "the substrate's own line", "eV": {"r²SCAN": 0.02, "HSE06": 0.15, "PBEsol": 0.0}, "initial-state_part_in_r²SCAN_eV": 0.03, "final-state_part_in_r²SCAN_eV": -0.01}], "in_r²SCAN": {"bader_charge_without_and_with_the_hole_e": [-0.15, -1.28], "correction_for_the_hole's_images_already_included_eV": 2.46}}], "agreement_of_the_functionals": {"shifts_whose_sign_they_agree_on": 3, "shifts_whose_sign_they_disagree_on": 0, "other_shifts_within_0.1_eV_of_zero_in_one_or_more": 1, "their_mean_span": "0.14 eV, or 5% of the shifts' mean size"}, "clean_face's_top_atoms'_binding_energies_in_r²SCAN_eV": ["Si bonded to H and 3 Si, 0.0 Å deep: 104.12", "Si bonded to 4 Si, 1.2 Å deep: 103.87"], "structure": {"about": "In Å, with z along the outward normal. The atoms with lines are numbered, and the rest of the species and the slab's nearest atoms follow.", "cell_ang": [[10.872, 0.0, 0.0], [0.0, 10.872, 0.0], [0.0, 0.0, 23.0]], "atoms": ["V1 0.00 0.00 0.00", "Cl2 -1.88 -0.85 0.62", "O3 -0.19 1.45 -0.57", "Si4 0.65 -1.06 -2.14", "Cl 1.74 -0.20 1.24", "Si 1.59 0.72 -3.36", "Si -1.17 -2.00 -3.32", "Si 2.35 -2.78 -2.08", "H -2.77 2.30 -0.66", "H -2.48 -3.43 -0.70", "H 2.96 2.04 -0.72", "H 2.71 -3.14 -0.68", "Si 0.14 -3.28 -4.80", "Si -3.10 2.67 -2.07", "Si 2.87 -0.57 -4.82", "H 0.01 5.01 -0.68"]}, "run_times": ["the ground state of a slab in VASP, in PBEsol and then r²SCAN, with its answer to a field (83 atoms): 606 s on 16 vCPUs (Intel Xeon).", "the ground state of a slab in VASP, in PBEsol and then r²SCAN and then HSE06 (83 atoms): 605 s on 16 vCPUs (AMD EPYC).", "a core hole of a slab in VASP, in PBEsol and then r²SCAN, 4 runs (83 atoms): 216 to 582 s each on 16 vCPUs (AMD EPYC, Intel Xeon).", "a core hole of a slab in VASP, in PBEsol and then r²SCAN and then HSE06, 4 runs (83 atoms): 362 to 575 s each on 16 vCPUs (AMD EPYC, Intel Xeon).", "a core hole of a slab in VASP, in r²SCAN (83 atoms): 393 s on 16 vCPUs (Intel Xeon).", "a core hole of a slab in VASP, in r²SCAN and then HSE06 (83 atoms): 511 s on 16 vCPUs (Intel Xeon)."]}